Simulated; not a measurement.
{"formula": "LiCe3(PO4)4", "space_group": "P1", "property": "magnetic ground state among collinear orders", "method": {"name": "r²SCAN+U (U = 1 eV on Ce)", "program": "dft", "known_error": "On oxides and halides of Ce and uranium we have tested it on only two measured magnets, which are too few to give its error. Its competing phases and elements may have used any of our builds. Put on one zero, their energies agreed within 0.13 meV per atom in nine of ten, but about one magnetic run in fifty ended in another state."}, "notes": ["The moments are spins alone, and a site's is that within a sphere whose radius is about 0.4 of its atom's shortest bond.", "A label such as Ce1 counts that element's sites, in the structure's order.", "In our tests on UO₂, CeO₂ and CeF₃, the gap in r²SCAN+U was about 1 to 3 eV too narrow (against the measured gaps in Chen and Kaltsoyannis, J. Phys. Chem. C 126, 11426, 2022; Lukens et al., Chemical Science, 2023; and Itoh et al., Journal of Luminescence, 2009)."], "caution": "Some of these results are doubtful; see the notes after them.", "values": {"magnetic_order": "ferromagnetic", "kind_of_order_is_decided_in_this_method": false, "net_moment_μB_per_formula_unit": 1.0, "magnetisation_T": 0.039, "site_moments_μB": {"Ce1": 0.45, "Ce2": 0.54}, "list_of_orders": [{"order": "spins opposed in none of the Ce1–Ce2 pairs at 3.86 Å, none at 3.91 Å and all at 8.21 Å", "energy_meV_per_magnetic_atom": 0.0}, {"order": "parallel spins", "energy_meV_per_magnetic_atom": 0}, {"order": "spins opposed in all of the Ce1–Ce2 pairs at 3.86 Å, all at 3.91 Å and all at 8.21 Å", "energy_meV_per_magnetic_atom": 0.2}, {"order": "spins opposed in all of the Ce1–Ce2 pairs at 3.86 Å, none at 3.91 Å and none at 8.21 Å", "energy_meV_per_magnetic_atom": 0.2}]}, "structure": {"cell": {"a": 5.835, "b": 5.846, "c": 9.26, "alpha": 84.18, "beta": 83.29, "gamma": 73.63}, "sites": [["Li", "1a", 0, 0, 0], ["Ce", "1a", 0.1821, 0.0786, 0.3919], ["Ce", "1a", 0.5548, 0.4544, 0.5365], ["Ce", "1a", 0.6755, 0.5947, 0.9204], ["P", "1a", 0.2979, 0.2063, 0.787], ["P", "1a", 0.4451, 0.3294, 0.1555], ["P", "1a", 0.8134, 0.7102, 0.2799], ["P", "1a", 0.9301, 0.8344, 0.6617], ["O", "1a", 0.0456, 0.3068, 0.8598], ["O", "1a", 0.1816, 0.7403, 0.58], ["O", "1a", 0.2811, 0.1686, 0.1484], ["O", "1a", 0.2951, 0.2028, 0.6181], ["O", "1a", 0.3522, 0.5832, 0.0842], ["O", "1a", 0.4047, 0.9553, 0.8556], ["O", "1a", 0.4532, 0.3339, 0.3238], ["O", "1a", 0.463, 0.374, 0.7945], ["O", "1a", 0.558, 0.7977, 0.3612], ["O", "1a", 0.6967, 0.2396, 0.0765], ["O", "1a", 0.7686, 0.6688, 0.6501], ["O", "1a", 0.8019, 0.7007, 0.1173], ["O", "1a", 0.836, 0.083, 0.5812], ["O", "1a", 0.9061, 0.4579, 0.3585], ["O", "1a", 0.9339, 0.844, 0.825], ["O", "1a", 0.9676, 0.872, 0.3002]], "relaxed_in": "r²SCAN+U (U = 1 eV on Ce)", "starting_structure": "a guess, made by putting other elements into another crystal's structure, and relaxing or resizing it with learned potentials"}, "ground_state": {"method": "r²SCAN+U", "program": "dft", "energy_above_hull_meV_per_atom": 0}, "notes_on_the_results": {"notes": ["By their coarse meshes of k-points, the list's energies can be several meV off.", "The lowest orders that were compared lie within 1 meV per magnetic atom of each other, so in this method the crystal would order only below about 10 K, if at all, unless other pairs of spins couple more strongly.", "The crystal's relaxation began in space group Cm with 24 atoms in the primitive cell, and didn't keep that symmetry.", "The magnetic order is undecided, since the lowest states are too close to rank with confidence. One of them has opposed spins and no net moment, and the values are for another.", "This is the lowest state found from 17 collinear starts (one more did not converge). The list's distances and energies, per magnetic atom, are from rougher runs with fewer k-points, on the structure relaxed from parallel spins. With the full k-points, and relaxed only where that promised a gain, the best other state lies within 0.1 meV per magnetic atom of it. The list leaves out further states, from +0.3 up. The atoms that count as magnetic here are 2/3 of the Ce.", "The electrons with a U may settle in several states, and this is the lowest that a search found in this cell. The orbitals with a U have less symmetry than the starting structure, and the atoms were free to follow. An order of f orbitals can distort a crystal far more here than it really does. The moment on Ce is the spin alone, without the orbital moment, which opposes the spin and is usually larger."]}}